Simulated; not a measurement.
{"material": "amorphous SiO₂/largely crystalline HfO₂ with an oxide layer of 75% Sn and 25% Mg", "family": "dipole layers between amorphous silica and largely crystalline hafnia", "design": {"dopant": "Sn", "codopant": "Mg", "share": 25}, "added_cations_1e14_per_cm2": {"Mg": 1.81, "Sn": 5.44}, "method": "Learned potentials made this structure. NEP89 quenched the two films, and PET-MAD relaxed them, and then, with every mass set to 25 u, melted the middle of the stack at 5000 K, held it at 3200 K for 4.5 ps, cooled it to 1400 K in 9 ps and then to 100 K, and relaxed it. r²SCAN at 500 eV (PAW, Γ point, dipole correction) then relaxed it for up to 12 steps, towards 0.12 eV/Å. Atoms tagged 0 stayed where the potentials put them, and those tagged 2 moved as one body. The undoped stacks' and crystalline oxides' values were calculated beforehand in the DFT code, with the same PAW files. A threshold shift is the vacuum step of a blank, which is the same stack with a layer of HfO₂, less this stack's.", "check_against_measurements": "This method missed its check: for six elements, differences between mean shifts were 0.32 V off, where 0.25 was allowed and predicting no change gives 0.44. That supports a large change's direction, and not its size. The other quantities are unchecked. No measured shift was compared for Sn.", "limits": "There is no silicon channel, gate metal or fixed charge, and the layer was put at the interface by hand. The potentials have no explicit long-range electrostatics. PET-MAD's energies favour large dipoles more than r²SCAN's do, so it probably exaggerates differences between layers. The slab's free faces can set its gap. The melt's height is fixed by an assumed volume for each oxide, which the added thickness mostly repeats.", "note": "This is one small glass. Its step scatters from glass to glass by 0.6 to 1.2 V, depending on the layer, so only the mean of many is a prediction. A state's shares are as the DFT code divides it among the atoms, and another division would give other shares.", "zero_of_the_shifts": "The blank only adds HfO₂ to HfO₂, which should shift nothing, yet its vacuum step lies 0.26 ± 0.05 V from that of the stack with no layer, for an unknown cause. So the zero of these shifts is unsure by about that much, and those from the blank were mostly more negative than the measured ones. This layer's mean shift is negative from the blank and positive from the stack with no layer, so the calculation doesn't show which way it moves a threshold.", "threshold_shift_of_all_cells_V": {"mean": -0.098, "standard_error": 0.077, "cells": 116, "mean_from_the_stack_with_no_layer": 0.179}, "r2SCAN": {"vacuum_step_hafnia_less_silica_eV": -1.952, "slab_gap_eV": 3.01, "highest_filled_state_shares": {"O": 0.96, "Si": 0.0, "Hf": 0.01, "Sn": 0.03, "Mg": 0.0}, "lowest_empty_state_shares": {"O": 0.59, "Si": 0.02, "Hf": 0.05, "Sn": 0.33, "Mg": 0.01}, "threshold_shift_V": 0.976, "largest_force_left_eV_per_angstrom": 0.074, "dopants": {"Mg": {"effective_coordination_number": 4.88, "oxygen_bond_angstrom": 2.094, "share_of_its_oxygens_on_Si": 0.1, "share_of_its_oxygens_on_Hf": 0.8}, "Sn": {"effective_coordination_number": 4.92, "oxygen_bond_angstrom": 2.034, "share_of_its_oxygens_on_Si": 0.38, "share_of_its_oxygens_on_Hf": 0.58}}, "Si_O_Si_bridges": 43, "oxygens_on_one_Si": 10, "O_O_bonds": 0}, "structure_from_the_learned_potentials": {"cell_angstrom": [10.5, 10.5, 29.0], "elements": "O O O O O O Si O Si Si Si O O O O O Si Si Si O O O O O O Si Si Si O O O Si O O O O Si O O O O Si O O O O Si Si O O Si Si O O Si O O O O O Si Si Si Si O O O Si O O O Si O O Hf O O Hf O Hf O O O Hf O Hf O O O O Hf O Hf Hf Hf Hf O O O O O O Hf O O O Hf O Hf O O O O Hf O O Hf Hf O O O Hf O O Hf O Hf O O O Hf Hf O O O Hf Hf O O O O Hf O O O Sn O O Sn Sn O O Mg O Sn O O Sn O Mg Sn O O O O O", "tags": "1011100110110100010100100110001000010111100100001000111100111110010101012111221222212211122121112112112221111211222212122112211221112212211122211111111111111111111111", "positions_angstrom": [[7.76, 2.363, 10.103], [5.072, 6.774, 6.484], [5.742, 6.035, 9.886], [5.602, 3.708, 9.61], [1.14, 10.117, 12.466], [7.881, 7.636, 6.147], [1.552, 8.604, 6.49], [4.986, 8.143, 10.813], [4.548, 4.963, 9.624], [4.148, 9.952, 6.322], [7.634, 9.702, 10.991], [4.492, 6.223, 12.824], [2.979, 3.093, 6.392], [5.46, 2.191, 11.672], [3.766, 5.393, 8.214], [9.77, 1.144, 8.579], [4.413, 2.364, 6.623], [7.464, 1.68, 15.289], [8.202, 1.289, 8.983], [3.467, 4.662, 10.796], [1.189, 4.68, 7.973], [5.832, 3.13, 6.315], [3.829, 0.343, 12.779], [2.469, 7.542, 7.354], [9.342, 5.638, 5.426], [2.622, 9.767, 13.033], [4.897, 0.689, 11.584], [9.357, 4.074, 5.873], [6.7, 7.83, 8.339], [0.802, 9.751, 7.353], [1.348, 6.625, 9.696], [0.252, 5.694, 8.834], [4.373, 0.968, 5.775], [9.897, 6.681, 7.834], [2.63, 5.498, 5.891], [7.493, 8.09, 10.77], [3.447, 0.871, 8.776], [1.216, 5.712, 12.346], [9.044, 10.004, 11.752], [7.144, 5.499, 14.236], [10.459, 7.841, 11.596], [7.42, 2.819, 6.595], [1.883, 1.278, 8.593], [7.016, 2.91, 14.32], [0.444, 3.66, 5.785], [4.423, 2.023, 8.211], [1.805, 4.212, 6.517], [0.62, 0.262, 8.592], [9.081, 1.882, 15.652], [3.784, 10.035, 7.915], [9.432, 7.019, 6.294], [6.34, 7.835, 6.761], [7.09, 4.138, 11.928], [9.948, 5.37, 10.244], [6.231, 7.544, 9.894], [3.046, 8.346, 12.398], [8.34, 2.939, 5.187], [7.462, 1.465, 7.528], [5.511, 8.397, 13.537], [3.939, 0.542, 10.275], [7.656, 4.118, 13.452], [0.512, 6.407, 11.083], [4.579, 7.808, 12.359], [3.541, 6.37, 6.939], [8.438, 3.956, 7.271], [7.733, 10.337, 9.505], [2.795, 9.296, 5.617], [6.493, 3.117, 10.817], [5.598, 9.187, 6.197], [0.554, 9.874, 9.954], [0.24, 7.899, 5.75], [0.054, 9.449, 11.436], [7.725, 3.194, 21.795], [4.091, 4.061, 14.124], [2.316, 6.714, 19.543], [8.234, 8.5, 15.586], [7.724, 10.195, 21.796], [3.886, 1.44, 22.292], [1.218, 4.805, 19.512], [1.221, 6.69, 23.387], [7.769, 1.442, 23.752], [10.253, 6.692, 21.993], [10.252, 3.191, 21.995], [2.916, 3.401, 15.848], [2.516, 4.94, 23.763], [1.221, 3.19, 23.388], [8.966, 8.428, 20.176], [5.904, 0.032, 18.971], [3.418, 3.085, 18.078], [7.768, 4.942, 23.75], [6.476, 3.189, 23.382], [10.28, 6.83, 15.12], [9.138, 4.941, 22.28], [2.232, 2.999, 19.716], [10.28, 4.961, 17.978], [7.816, 10.091, 19.577], [0.075, 1.44, 23.808], [9.338, 3.15, 18.347], [2.527, 9.479, 14.634], [5.329, 1.439, 23.813], [3.536, 1.428, 20.228], [1.219, 8.491, 19.639], [1.222, 10.189, 23.388], [0.074, 4.941, 23.809], [2.475, 6.693, 21.806], [5.901, 2.907, 18.921], [7.808, 3.287, 19.615], [8.989, 4.984, 20.132], [5.04, 1.414, 17.771], [10.251, 10.19, 21.997], [8.991, 6.718, 17.889], [3.318, 10.331, 18.061], [4.999, 10.19, 22.0], [6.475, 6.689, 23.381], [2.516, 1.443, 23.764], [5.328, 8.439, 23.813], [4.876, 8.674, 18.385], [9.139, 1.44, 22.28], [8.438, 1.443, 20.176], [2.474, 3.194, 21.805], [7.726, 6.694, 21.795], [4.834, 4.726, 18.484], [6.647, 5.252, 19.103], [2.516, 8.442, 23.762], [3.888, 8.44, 22.29], [6.625, 8.157, 19.114], [7.909, 6.717, 19.652], [5.328, 4.94, 23.813], [7.768, 8.441, 23.75], [9.266, 4.026, 13.473], [2.206, 10.258, 19.779], [8.386, 6.549, 15.712], [0.074, 8.439, 23.81], [4.999, 3.19, 22.0], [1.161, 6.653, 17.784], [6.476, 10.189, 23.382], [9.139, 8.44, 22.28], [9.129, 4.685, 16.24], [5.111, 9.583, 16.577], [6.115, 7.04, 15.998], [5.0, 6.689, 21.998], [3.886, 4.94, 22.292], [2.474, 10.196, 21.806], [3.679, 4.891, 20.143], [1.654, 3.507, 14.15], [6.417, 9.084, 15.17], [1.156, 1.693, 16.31], [2.953, 6.287, 15.096], [2.347, 0.133, 16.233], [1.5, 7.348, 15.846], [3.812, 1.562, 15.992], [1.074, 1.384, 19.292], [10.002, 1.398, 17.561], [6.279, 10.318, 11.643], [10.313, 3.448, 15.071], [3.719, 8.579, 20.121], [9.159, 10.196, 18.168], [5.029, 5.799, 14.864], [3.97, 6.756, 18.295], [10.262, 8.507, 18.232], [2.884, 4.802, 12.717], [1.13, 9.096, 16.792], [7.058, 0.333, 14.516], [6.642, 1.717, 16.693], [4.628, 4.552, 16.482], [1.116, 4.187, 16.629]]}, "structure_after_r2SCAN": {"cell_angstrom": [10.5, 10.5, 29.0], "elements": "O O O O O O Si O Si Si Si O O O O O Si Si Si O O O O O O Si Si Si O O O Si O O O O Si O O O O Si O O O O Si Si O O Si Si O O Si O O O O O Si Si Si Si O O O Si O O O Si O O Hf O O Hf O Hf O O O Hf O Hf O O O O Hf O Hf Hf Hf Hf O O O O O O Hf O O O Hf O Hf O O O O Hf O O Hf Hf O O O Hf O O Hf O Hf O O O Hf Hf O O O Hf Hf O O O O Hf O O O Sn O O Sn Sn O O Mg O Sn O O Sn O Mg Sn O O O O O", "tags": "1011100110110100010100100110001000010111100100001000111100111110010101012111221222212211122121112112112221111211222212122112211221112212211122211111111111111111111111", "positions_angstrom": [[7.804, 2.372, 10.098], [5.072, 6.774, 6.484], [5.692, 6.08, 9.952], [5.708, 3.764, 9.45], [1.084, 10.226, 12.442], [7.881, 7.636, 6.147], [1.552, 8.604, 6.49], [4.929, 8.287, 10.625], [4.591, 4.954, 9.563], [4.148, 9.952, 6.322], [7.594, 9.739, 10.976], [4.447, 6.35, 12.594], [2.979, 3.093, 6.392], [5.469, 2.296, 11.572], [3.766, 5.393, 8.214], [9.77, 1.144, 8.579], [4.413, 2.364, 6.623], [7.514, 1.855, 15.042], [8.202, 1.289, 8.983], [3.5, 4.517, 10.679], [1.189, 4.68, 7.973], [5.832, 3.13, 6.315], [3.801, 0.484, 12.739], [2.469, 7.542, 7.354], [9.342, 5.638, 5.426], [2.603, 9.879, 12.896], [4.897, 0.797, 11.549], [9.357, 4.074, 5.873], [6.7, 7.83, 8.339], [0.802, 9.751, 7.353], [1.336, 6.681, 9.651], [0.252, 5.694, 8.834], [4.373, 0.968, 5.775], [9.897, 6.681, 7.834], [2.63, 5.498, 5.891], [7.431, 8.122, 10.8], [3.447, 0.871, 8.776], [1.309, 5.882, 12.288], [9.002, 10.06, 11.731], [7.201, 5.711, 13.978], [10.411, 7.901, 11.577], [7.42, 2.819, 6.595], [1.883, 1.278, 8.593], [7.064, 3.127, 14.142], [0.444, 3.66, 5.785], [4.423, 2.023, 8.211], [1.805, 4.212, 6.517], [0.62, 0.262, 8.592], [9.136, 2.032, 15.364], [3.784, 10.035, 7.915], [9.432, 7.019, 6.294], [6.34, 7.835, 6.761], [7.103, 4.279, 11.75], [9.967, 5.402, 10.258], [6.204, 7.578, 9.867], [2.993, 8.498, 12.184], [8.34, 2.939, 5.187], [7.462, 1.465, 7.528], [5.424, 8.501, 13.365], [3.919, 0.573, 10.277], [7.714, 4.304, 13.249], [0.511, 6.493, 11.046], [4.514, 7.932, 12.159], [3.541, 6.37, 6.939], [8.438, 3.956, 7.271], [7.703, 10.34, 9.482], [2.795, 9.296, 5.617], [6.53, 3.186, 10.712], [5.598, 9.187, 6.197], [0.544, 9.878, 9.947], [0.24, 7.899, 5.75], [0.01, 9.507, 11.424], [7.739, 3.416, 21.46], [4.164, 4.234, 13.942], [2.361, 6.918, 19.224], [8.302, 8.71, 15.155], [7.738, 10.417, 21.461], [3.9, 1.662, 21.957], [1.257, 5.003, 19.187], [1.235, 6.912, 23.052], [7.782, 1.664, 23.417], [10.267, 6.914, 21.658], [10.266, 3.413, 21.66], [2.993, 3.594, 15.612], [2.53, 5.162, 23.428], [1.235, 3.412, 23.053], [8.999, 8.647, 19.842], [5.904, 0.222, 18.712], [3.452, 3.307, 17.775], [7.782, 5.164, 23.415], [6.489, 3.411, 23.047], [10.382, 7.073, 14.844], [9.152, 5.163, 21.945], [2.243, 3.193, 19.388], [10.326, 5.186, 17.66], [7.825, 10.302, 19.259], [0.089, 1.662, 23.473], [9.38, 3.366, 18.019], [2.574, 9.524, 14.494], [5.343, 1.661, 23.478], [3.554, 1.644, 19.893], [1.24, 8.694, 19.351], [1.235, 10.411, 23.053], [0.088, 5.163, 23.474], [2.489, 6.915, 21.471], [5.938, 3.11, 18.625], [7.853, 3.503, 19.282], [9.042, 5.208, 19.795], [5.088, 1.593, 17.491], [10.265, 10.412, 21.662], [9.026, 6.937, 17.549], [3.365, 10.509, 17.755], [5.013, 10.412, 21.665], [6.489, 6.911, 23.046], [2.53, 1.665, 23.43], [5.342, 8.661, 23.478], [4.924, 8.853, 18.058], [9.152, 1.662, 21.945], [8.476, 1.658, 19.843], [2.487, 3.416, 21.47], [7.74, 6.916, 21.46], [4.892, 4.923, 18.206], [6.697, 5.452, 18.815], [2.53, 8.664, 23.427], [3.902, 8.662, 21.956], [6.673, 8.363, 18.78], [7.953, 6.931, 19.318], [5.342, 5.162, 23.478], [7.781, 8.663, 23.415], [9.324, 4.182, 13.224], [2.232, 10.441, 19.454], [8.483, 6.77, 15.379], [0.088, 8.661, 23.475], [5.013, 3.412, 21.665], [1.206, 6.876, 17.486], [6.489, 10.411, 23.047], [9.153, 8.662, 21.945], [9.213, 4.895, 15.915], [5.195, 9.823, 16.301], [6.177, 7.264, 15.766], [5.014, 6.911, 21.664], [3.9, 5.162, 21.957], [2.487, 10.418, 21.471], [3.703, 5.112, 19.832], [1.734, 3.607, 13.877], [6.459, 9.274, 14.887], [1.189, 1.899, 16.0], [3.047, 6.506, 14.946], [2.371, 0.34, 15.981], [1.583, 7.625, 15.575], [3.849, 1.739, 15.728], [1.102, 1.571, 18.942], [10.027, 1.589, 17.273], [6.253, 10.396, 11.612], [10.385, 3.589, 14.808], [3.749, 8.79, 19.794], [9.137, 10.398, 17.832], [5.073, 6.028, 14.627], [4.009, 6.957, 17.99], [10.265, 8.731, 17.95], [2.911, 4.841, 12.534], [1.132, 9.347, 16.569], [7.063, 0.54, 14.235], [6.734, 1.869, 16.467], [4.734, 4.752, 16.224], [1.176, 4.386, 16.329]]}, "run_times": ["melt and quench of 2 cells with the learned potential PET-MAD, 64 runs (166 atoms): 2,126 to 6,181 s each on 4 vCPUs (AMD EPYC, Intel Xeon).", "r²SCAN relaxation, 127 runs (166 atoms): 137 to 1,280 s each on 16 vCPUs (AMD EPYC, Intel Xeon).", "HSE06 single point, 4 runs (166 atoms): 487 to 764 s each on 16 vCPUs (AMD EPYC, Intel Xeon)."]}